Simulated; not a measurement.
{"title": "A matched pair for the selective deposition of HfO₂: HfCl₄, with SiMe₃(NMe₂) as the inhibitor, on O-covered W and on SiO₂", "precursor": "HfCl₄ [hafnium tetrachloride]", "inhibitor": "SiMe₃(NMe₂) [(dimethylamino)trimethylsilane]", "co-reactant": "H₂O [water]", "series": ["Selective deposition: HfCl₄ [hafnium tetrachloride], after SiMe₃(NMe₂) [(dimethylamino)trimethylsilane], on two surfaces. The first is each member in turn, and the second is amorphous SiO₂ with 4.1 OH per nm²"], "method": "Plane-wave PAW DFT, on periodic slabs. Learned potentials quenched any glass and proposed the poses and paths, and r²SCAN+rVV10 refined the lowest, so it gives the structures, bond lengths and charges. The other functionals' energies are single points on those structures, with hybrids only where the slab has a gap. A lower pose or path may exist, and only a few sorts of first reaction were searched. On a layer those were up to three sorts at what is left of the surface, and one attack on the inhibitor.", "known_errors": "Such calculations failed our test of whether they predict a measured selectivity. A kinetic rule, which we fixed beforehand, turned their energies into a call of growth on one surface, on the other, or with no selectivity. It was right for 22 of 50 published cases (44%), where always saying “no selectivity” is right for 25. Of the 25 selective cases it got 6 and had 3 backwards, and it called 9 of the other 25 selective. Where all the functionals agreed it was right for 19 of 38. On 24 further cases it got 11, as does that same guess. This tests the slabs, the energies and that rule together, and says nothing of any one energy's accuracy. The simpler comparisons of rates that are given here weren't tested themselves, and neither they nor the methods' agreement should be read as a forecast of whether or where a film grows. Each surface is one small, ideal patch, which is taken to stay as it is. A rate is that of the most reactive site that was found, however scarce, so a face with few such sites can seem as reactive as one with many. Steps, grain boundaries, dirt, later reactions, the precursor's decomposition in the gas and the growth of nuclei are left out, so a ratio of first steps' rates isn't a film's selectivity. This method's transition states missed our check against measurements: r²SCAN+rVV10 put 18 of 19, mostly of small molecules on silicon and metals, lower against the gas than experiments do, and was off by 0.38 eV on average (76% of their mean size, or 3.7 decades in a rate at 250 °C), and rev-vdW-DF2 by 0.30 eV (59%). A second check judged r²SCAN+rVV10's mean errors by pass marks that we fixed beforehand. Its measurements are mostly of small molecules, and its desorptions mostly of weakly bound ones, near 200 K. The 55 free-energy barriers to desorption from metals were 22% off, mostly too high, which passes, but is no better than guessing one value for all (rev-vdW-DF2 was 30% off, mostly too low, and misses). Without Au and Ag r²SCAN+rVV10's error is 32%, which would miss. The 31 on bare oxides and graphite were 18% off, which passes (rev-vdW-DF2 was 29% off, and misses). The 20 prefactors of desorption were 1.5 decades off, mostly too high, which only just passes, but is no better than guessing one value for all. The 16 free-energy barriers to a first reaction on metals were 26% off, mostly too low, which misses (rev-vdW-DF2 was 26% off, mostly too low, and misses). The 14 free-energy barriers to a layer's decomposition on metals were 51% off, mostly too high, which misses, and is no better than guessing one value for all (rev-vdW-DF2 was 50% off, and misses). The worst was four times too high, in a perfect layer that left its fragments no free site, and 3 more layers gave no value. The 10 chances that a precursor reacts at a collision were 4.2 decades off, too high in 8, which misses, and is no better than guessing one value for all (rev-vdW-DF2 was 4.0 decades off, too high in 8, and misses). About half of those references are our estimates from the dose that saturates a face, whereas the calculation is for its best site. The 12 chances that H₂ or CH₄ reacts at a collision with a metal were 1.6 decades off, too high in 12, which passes (rev-vdW-DF2 was 1.0 decades off, too high in 10, and passes). The 43 full layers' densities were 27% off, which misses. On metals the outcome was right for 42 of 43 molecules that react on heating, and 18 of 27 that leave whole, which misses. Another 5 of its slowest cases hadn't ended. No rate was checked for a precursor of Mo, Ru or Hf, on a native oxide, or for any precursor on a layer. The SiO₂ slab isn't in its lowest form. The values here count from the slab as it was prepared, unless they say otherwise.", "definitions": "Energies are electronic ones, in eV, with no zero-point term. A binding energy, a top and a reaction energy count from the surface and the molecule apart, and are negative where they lie lower. A reaction's top is its highest saddle, or what stands in for one, and its products may lie higher still. Its barrier is that top above the whole molecule's bound state, as it's given. No barrier was searched between that state and the gas or a path's start, so the desorption barrier is taken as the binding's size. A reaction's values are those of the site where its path was followed, and its product may lie lower at another. A table of the fastest reaction's rates takes each method's own fastest at each temperature. But on a layer each reaction's way in from the gas was followed too, and gives the top where it's the harder step. A layer's loss counts from the intact layer, with any co-reactant apart. It's that of one of the better-held molecules, so a weaker one may go sooner, and the last ones later. A method that has no value for it is given r²SCAN+rVV10's in the fates. Those and the uptakes are a freshly dosed layer's, before any co-reactant. A star marks what is bound to the surface, and ·H a molecule or ligand that has taken up a hydrogen.", "rates": {"about": "Rates are by transition-state theory, from each named method's energies on r²SCAN+rVV10's structures, with a value for each temperature. The spread is the range of the methods' logarithms. rev-vdW-DF2 and optB88-vdW are close kin, so their agreement shows little. Gases are ideal, with their translation, rigid rotation, symmetry number and spin. Calculated vibrations are r²SCAN+rVV10's harmonic ones, of the whole molecule and of the surface's light atoms that it engages. A small imaginary one counts as real, and any under 50 cm⁻¹ is raised to that. Vibrations from the clean face are r²SCAN+rVV10's harmonic ones for the same sort of state without the inhibitor, so they leave out any entropy that crowding takes. Estimated vibrations come from a rule of ours, which turns a gas's rigid motions into soft vibrations and is fitted to calculated ones, so their prefactors are only typical ones. On 919 calculated states, most of them outside that fit, it misses the free energy's thermal part by 12% on average (about 13-fold in a rate at 280 °C), and by far more with bulky ligands, so it's shifted to match a like calculated state where there is one. Every site is taken to cover 0.2 nm², to match the calculated one, to ignore its neighbours and to trap each molecule that strikes it while it's empty. Desorption follows from that by detailed balance. “At once” marks a constant over kT/h, about 10¹³ s⁻¹, where this theory fails and no spread is given. A reaction's rate is how fast an unreacted site is converted for good, if that were its only reaction. A product can fall back until its by-product leaves, or until a further step uses it up, which is assumed to take a second. Only the time that a site spends unreacted is counted, so a rate can exceed that step's. A reaction with no barrier, whose product lies below the bound molecule, is taken straight from the gas, with no wait as that molecule, so its rate is an upper limit. A layer's group that leaves as a molecule counts as lost only once it's in the gas. An H atom that splits off an arriving molecule on a metal is assumed not to return. The rate includes the wait for a molecule, so it can't exceed the collisions, and methods that all reach that limit may still differ on the barrier. Tunnelling, other conformers and a weakly bound molecule's free gliding are left out, so the spread isn't the whole error. These are single steps on an ideal face, and not rates of growth.", "celsius": [150, 250, 350], "pressures_Pa": {"precursor": 10, "inhibitor": 100, "co-reactant": 100}}, "surfaces": {"O-covered W": {"is": "W(110), with half a layer of O in threefold hollows (2×1)", "work_function_eV": {"r²SCAN+rVV10": 5.13}}, "SiO₂": {"is": "amorphous SiO₂ with 4.1 OH per nm²", "note": "This is one patch of 1.5 nm² of one glass, whose sites differ from each other and from other patches'. It has strained small rings, and hollows about 5 Å deep.", "slab's_band_edges_from_the_vacuum_eV": {"r²SCAN+rVV10": {"highest_filled": -8.15, "lowest_empty": -1.93}, "HSE06-D3(BJ)": {"highest_filled": -9.09, "lowest_empty": -1.75}}}}, "precursor_on_the_clean_surfaces": {"O-covered W": {"cell": "1.13 nm², 72 atoms before the gas, 3×3 k-points and 540 eV", "whole_molecule": {"held_by": "2 bonds between its Hf and the face's O, 3 bonds between its Cl and the face's W and 3 bonds between its Hf and the face's W", "shortest_distances_Å": {"its Hf to the face's O": 2.07, "its Cl to the face's W": 2.53, "its Hf to the face's W": 3.17}, "its_most_stretched_bond": "Hf–Cl, by 20%", "bader_charge_of_the_bound_molecule_e": -0.02, "binding_energy_eV": {"r²SCAN+rVV10": -2.18, "rev-vdW-DF2": -1.76, "optB88-vdW": -1.82, "spread": "0.42 eV (19%)"}, "vibrations": "calculated", "desorption": {"log10_prefactor_per_second_at_250_C": 17.2, "log10_rate_constant_per_second": {"r²SCAN+rVV10": [-7.4, -2.7, 0.5], "rev-vdW-DF2": [-2.5, 1.3, 3.8], "optB88-vdW": [-3.1, 0.8, 3.4], "spread": [4.9, 4.0, 3.3]}}}, "fastest_reaction_by_r²SCAN+rVV10_at_250_C": {"equation": "HfCl₄ → HfCl₃* + Cl*", "doubts": ["Some of these results are doubtful; see the notes after them."], "sort": "scission of its Hf–Cl bond", "bader_charge_of_the_gas's_atoms_at_its_end_e": -0.03, "reaction_energy_eV": {"r²SCAN+rVV10": -2.35, "rev-vdW-DF2": -1.89, "optB88-vdW": -1.88, "spread": "0.47 eV (20%)"}, "vibrations": "calculated", "notes_on_the_results": {"doubts": ["No barrier was found on the path to its product, so its rate is an upper limit."]}}, "log10_rate_of_the_fastest_reaction_per_site_per_second": {"r²SCAN+rVV10": [4.2, 4.1, 4.0], "rev-vdW-DF2": [4.2, 3.7, 1.2], "optB88-vdW": [4.2, 3.7, 1.1], "spread": [0.0, 0.4, 2.9]}}, "SiO₂": {"cell": "1.45 nm², 101 atoms before the gas, 1×1 k-points and 540 eV", "whole_molecule": {"held_by": "2 bonds between its Hf and the face's O and 2 hydrogen bonds between its Cl and the face's H", "shortest_distances_Å": {"its Hf to the face's O": 2.32, "its Cl to the face's H": 2.36}, "its_most_stretched_bond": "Hf–Cl, by 6%", "bader_charge_of_the_bound_molecule_e": -0.04, "binding_energy_eV": {"r²SCAN+rVV10": -1.32, "rev-vdW-DF2": -1.03, "optB88-vdW": -1.28, "HSE06-D3(BJ)": -1.36, "ωB97M-V": -1.44, "spread": "0.41 eV (31%)"}, "vibrations": "calculated", "desorption": {"log10_prefactor_per_second_at_250_C": 17.4, "log10_rate_constant_per_second": {"r²SCAN+rVV10": [3.0, 5.7, 7.6], "rev-vdW-DF2": [6.4, 8.5, 9.9], "optB88-vdW": [3.5, 6.2, 8.0], "HSE06-D3(BJ)": [2.5, 5.4, 7.3], "ωB97M-V": [1.6, 4.6, 6.7], "spread": [4.8, 3.9, 3.2]}}}, "fastest_reaction_by_r²SCAN+rVV10_at_250_C": {"equation": "O–H* + HfCl₄ → O–HfCl₃* + HCl", "sort": "exchange of its Cl with the face's O–H", "lengths_at_its_top_Å": {"O–H, parting": 1.39, "H–Cl, forming": 1.43, "Hf–O, forming": 2.1}, "barrier_eV": {"r²SCAN+rVV10": 0.59, "rev-vdW-DF2": 0.57, "optB88-vdW": 0.59, "HSE06-D3(BJ)": 0.63, "ωB97M-V": 0.72, "spread": "0.15 eV (25%)"}, "top_eV": {"r²SCAN+rVV10": -0.73, "rev-vdW-DF2": -0.47, "optB88-vdW": -0.69, "HSE06-D3(BJ)": -0.73, "ωB97M-V": -0.72, "spread": "0.26 eV (36%)"}, "reaction_energy_with_the_by_product_in_the_gas_eV": {"r²SCAN+rVV10": -0.56, "rev-vdW-DF2": -0.43, "optB88-vdW": -0.59, "HSE06-D3(BJ)": -0.66, "ωB97M-V": -0.67, "spread": "0.24 eV (43%)"}, "desorption_barrier_of_the_by_product_eV": {"r²SCAN+rVV10": 0.5, "rev-vdW-DF2": 0.4, "optB88-vdW": 0.49, "HSE06-D3(BJ)": 0.43, "ωB97M-V": 0.49, "spread": "0.10 eV (20%)"}, "vibrations": "calculated", "log10_prefactor_per_second_at_250_C": 12.5}, "log10_rate_of_the_fastest_reaction_per_site_per_second": {"r²SCAN+rVV10": [4.2, 4.1, 4.0], "rev-vdW-DF2": [4.1, 3.7, 3.1], "optB88-vdW": [4.2, 4.1, 4.0], "HSE06-D3(BJ)": [4.2, 4.1, 4.0], "ωB97M-V": [4.1, 4.1, 4.0], "spread": [0.1, 0.4, 0.9]}}}, "inhibitor_on_the_clean_surfaces": {"O-covered W": {"cell": "1.13 nm², 72 atoms before the gas, 3×3 k-points and 540 eV", "whole_molecule": {"held_by": "no bond or hydrogen bond, going by distances", "shortest_distances_Å": {"its H to the face's W": 2.93}, "bader_charge_of_the_bound_molecule_e": 0.07, "binding_energy_eV": {"r²SCAN+rVV10": -0.85, "rev-vdW-DF2": -0.71, "optB88-vdW": -0.89, "spread": "0.18 eV (21%)"}, "vibrations": "calculated", "desorption": {"log10_prefactor_per_second_at_250_C": 17.8, "log10_rate_constant_per_second": {"r²SCAN+rVV10": [8.9, 10.6, 11.7], "rev-vdW-DF2": [10.6, 12.0, 12.9], "optB88-vdW": [8.4, 10.2, 11.4], "spread": [2.2, 1.8, 1.5]}}}, "fastest_reaction_by_r²SCAN+rVV10_at_250_C": {"equation": "SiMe₃(NMe₂) → C₅H₁₄NSi* + H*, by C–H scission, on the face's metal atoms", "doubts": ["Some of these results are doubtful; see the notes after them."], "sort": "scission of one of its C–H bonds on the face's metal atoms", "lengths_at_its_top_Å": {"C–H, parting": 2.06}, "bader_charge_of_the_gas's_atoms_at_its_end_e": 0.01, "barrier_eV": {"r²SCAN+rVV10": 0.39, "rev-vdW-DF2": 0.31, "optB88-vdW": 0.38, "spread": "0.08 eV (21%)"}, "top_eV": {"r²SCAN+rVV10": -0.47, "rev-vdW-DF2": -0.4, "optB88-vdW": -0.52, "spread": "0.12 eV (26%)"}, "vibrations": "calculated", "log10_prefactor_per_second_at_250_C": 13.6, "notes_on_the_results": {"doubts": ["By r²SCAN+rVV10 at 250 °C its H could return within a second, so its rate holds only if that H is carried off.", "Another proposed path, which might be lower, came to nothing in DFT.", "Its reaction energy is that of a lower form of the product, to which no way was calculated."]}}, "log10_rate_of_the_fastest_reaction_per_site_per_second": {"r²SCAN+rVV10": [5.4, 5.1, 4.7], "rev-vdW-DF2": [5.3, 4.8, 4.2], "optB88-vdW": [5.4, 5.3, 4.9], "spread": [0.1, 0.5, 0.7]}, "other_reactions": [{"equation": "SiMe₃(NMe₂) → SiMe₃* + NMe₂*", "r²SCAN+rVV10": {"top_eV": -0.2}}]}, "SiO₂": {"cell": "1.45 nm², 101 atoms before the gas, 1×1 k-points and 540 eV", "whole_molecule": {"held_by": "1 hydrogen bond between its N and the face's H", "shortest_distances_Å": {"its N to the face's H": 1.61}, "its_most_stretched_bond": "Si–N, by 3%", "bader_charge_of_the_bound_molecule_e": 0.12, "binding_energy_eV": {"r²SCAN+rVV10": -1.08, "rev-vdW-DF2": -1.06, "optB88-vdW": -1.3, "HSE06-D3(BJ)": -1.18, "ωB97M-V": -1.06, "spread": "0.24 eV (22%)"}, "vibrations": "calculated", "desorption": {"log10_prefactor_per_second_at_250_C": 18.4, "log10_rate_constant_per_second": {"r²SCAN+rVV10": [6.5, 8.8, 10.3], "rev-vdW-DF2": [9.0, 10.5], "optB88-vdW": [4.0, 6.7, 8.6], "HSE06-D3(BJ)": [5.4, 9.6], "ωB97M-V": [6.9, 9.1, 10.6]}}}, "fastest_reaction_by_r²SCAN+rVV10_at_250_C": {"equation": "O–H* + SiMe₃(NMe₂) → O–SiMe₃* + HNMe₂", "doubts": ["Some of these results are doubtful; see the notes after them."], "sort": "exchange of its NMe₂ with the face's O–H", "lengths_at_its_top_Å": {"O–H, parting": 2.16, "H–N, forming": 1.02, "Si–O, forming": 1.93}, "barrier_eV": {"r²SCAN+rVV10": 0.45, "rev-vdW-DF2": 0.48, "optB88-vdW": 0.43, "HSE06-D3(BJ)": 0.54, "ωB97M-V": 0.38, "spread": "0.16 eV (36%)"}, "top_eV": {"r²SCAN+rVV10": -0.64, "rev-vdW-DF2": -0.59, "optB88-vdW": -0.87, "HSE06-D3(BJ)": -0.64, "ωB97M-V": -0.68, "spread": "0.28 eV (44%)"}, "reaction_energy_with_the_by_product_in_the_gas_eV": {"r²SCAN+rVV10": -0.99, "rev-vdW-DF2": -0.92, "optB88-vdW": -1.02, "HSE06-D3(BJ)": -1.01, "ωB97M-V": -1.0, "spread": "0.10 eV (10%)"}, "desorption_barrier_of_the_by_product_eV": {"r²SCAN+rVV10": 0.51, "rev-vdW-DF2": 0.47, "optB88-vdW": 0.66, "HSE06-D3(BJ)": 0.54, "ωB97M-V": 0.54, "spread": "0.19 eV (37%)"}, "vibrations": "calculated", "log10_prefactor_per_second_at_250_C": 12.1, "notes_on_the_results": {"doubts": ["An approximate top stands in for its transition state, so its rate is rough.", "Its top is a saddle that a separate search of ours found, and wasn't converged again here."]}}, "log10_rate_of_the_fastest_reaction_per_site_per_second": {"r²SCAN+rVV10": [4.4, 3.3, 2.6], "rev-vdW-DF2": [3.8, 2.8, 2.2], "optB88-vdW": [5.2, 5.1, 4.4], "HSE06-D3(BJ)": [4.1, 3.3, 2.6], "ωB97M-V": [4.8, 3.7, 2.9], "spread": [1.4, 2.3, 2.2]}}}, "inhibitor_layers": {"O-covered W": {"form": "a layer of SiC₃H₉ and C₂H₆N from SiMe₃(NMe₂), held by Si–O bonds (SiMe₃(NMe₂) → SiC₃H₉* + C₂H₆N*)", "doubts": ["Some of these results are doubtful; see the notes after them."], "molecules_in_the_cell": 2, "molecules_per_nm2": 1.2, "height_Å": 3.8, "bonds_to_the_face_of_its_largest_fragment": {"Si–O": {"for_each_molecule": 1.0, "mean_Å": 1.71}}, "share_of_the_face_hidden_from_above": 0.63, "widest_opening_from_above_Å": 3.4, "widest_opening_with_one_missing_Å": 8.9, "energy_of_adding_the_first_eV": {"r²SCAN+rVV10": -1.96, "rev-vdW-DF2": -1.7, "optB88-vdW": -1.84, "spread": "0.26 eV (13%)"}, "loss_by_heat": {"equation": "C₃H₉Si* → CH₃* + C₂H₆Si*", "doubts": ["Only the scission of one of each molecule's Si–C bonds was searched. Its other bonds may part far sooner.", "Some of these results are doubtful; see the notes after them."], "top_eV": {"r²SCAN+rVV10": 1.88, "rev-vdW-DF2": 1.78, "optB88-vdW": 1.88, "spread": "0.10 eV (5%)"}, "reaction_energy_eV": {"r²SCAN+rVV10": 0.58, "rev-vdW-DF2": 0.61, "optB88-vdW": 0.78, "spread": "0.20 eV (34%)"}, "vibrations": "calculated and estimated", "log10_rate_of_crossing_its_top_per_molecule_per_second": {"r²SCAN+rVV10": [-9.2, -4.9, -2.1], "rev-vdW-DF2": [-8.0, -4.0, -1.3], "optB88-vdW": [-9.1, -4.9, -2.1], "spread": [1.2, 0.9, 0.8]}, "notes_on_the_results": {"doubts": ["By r²SCAN+rVV10 at 250 °C its product mostly falls back, so its rate of crossing is an upper limit on its decomposing by this path.", "In C₃H₉Si* → CH₃* + C₂H₆Si* nothing was followed to the gas. Its products lie where the path ended, which may be far above their lowest places. So the molecule may decompose nearly as fast as it crosses that top."]}}, "notes_on_the_results": {"doubts": ["Its first molecule's energy is -1.96 eV in r²SCAN+rVV10, where the separate calculation of its reactions on the clean face gave -1.52, at another site or in another pose or cell."]}}, "SiO₂": {"form": "a layer of SiC₃H₉ from SiMe₃(NMe₂), held by Si–O bonds, in place of some of the face's H (SiMe₃(NMe₂) + H* → SiC₃H₉* + C₂H₇N)", "molecules_in_the_cell": 4, "molecules_per_nm2": 2.8, "height_Å": 3.1, "bonds_to_the_face": {"Si–O": {"for_each_molecule": 1.0, "mean_Å": 1.67}}, "share_of_the_face_hidden_from_above": 0.79, "widest_opening_from_above_Å": 3.2, "widest_opening_with_one_missing_Å": 5.1, "face's_protons_left_in_the_cell": {"O–H": 2}, "energy_of_adding_the_first_eV": {"r²SCAN+rVV10": -1.06, "rev-vdW-DF2": -0.97, "optB88-vdW": -1.11, "HSE06-D3(BJ)": -1.12, "ωB97M-V": -1.06, "spread": "0.15 eV (14%)"}, "loss_by_heat": {"equation": "C₃H₉OSi* + H* → C₃H₁₀OSi", "doubts": ["Some of these results are doubtful; see the notes after them."], "top_eV": {"r²SCAN+rVV10": 1.49, "rev-vdW-DF2": 1.39, "optB88-vdW": 1.46, "HSE06-D3(BJ)": 1.59, "ωB97M-V": 1.52, "spread": "0.20 eV (13%)"}, "reaction_energy_with_the_by_product_in_the_gas_eV": {"r²SCAN+rVV10": 2.16, "rev-vdW-DF2": 1.95, "optB88-vdW": 2.21, "HSE06-D3(BJ)": 2.31, "ωB97M-V": 2.17, "spread": "0.36 eV (17%)"}, "vibrations": "calculated and estimated", "log10_rate_per_molecule_per_second": {"r²SCAN+rVV10": [-5.6, -1.4, 1.1], "rev-vdW-DF2": [-3.7, -0.4, 1.9], "optB88-vdW": [-6.0, -1.5, 1.2], "HSE06-D3(BJ)": [-7.2, -2.5, 0.2], "ωB97M-V": [-5.7, -1.7, 0.8], "spread": [3.5, 2.1, 1.7]}, "notes_on_the_results": {"doubts": ["Its top has no imaginary vibration among the atoms that were moved, so it's very flat, or needs more of the face to move.", "A path with a saddle 0.28 eV lower was passed over, for its poorer product or its other stages.", "The step C₃H₉OSi* + H* → C₃H₁₀OSi uses up a cell's 2 remaining acidic H, so by itself it can take at most 2 of its 4 molecules, and only thins the layer.", "The layer is crowded, in that its weakest molecule gains 0.4 eV less than a lone one in r²SCAN+rVV10. Any one molecule's loss can relieve that, so a fast loss may only thin the layer."]}}, "loss_by_H₂O": {"equation": "C₃H₉Si* + H₂O → C₃H₁₀OSi + H*", "doubts": ["Some of these results are doubtful; see the notes after them."], "top_eV": {"rev-vdW-DF2": 1.15, "ωB97M-V": 1.22}, "reaction_energy_with_the_by_product_in_the_gas_eV": {"rev-vdW-DF2": 0.29, "optB88-vdW": 0.51, "HSE06-D3(BJ)": 0.46, "ωB97M-V": 0.45}, "vibrations": "calculated", "log10_rate_per_molecule_per_second": {"rev-vdW-DF2": [-12.5, -9.8], "HSE06-D3(BJ)": [-14.0, -11.0, -9.0], "ωB97M-V": [-13.4, -10.5, -8.6]}, "notes_on_the_results": {"doubts": ["The layer is crowded, in that its weakest molecule gains 0.4 eV less than a lone one in r²SCAN+rVV10. Any one molecule's loss can relieve that, so a fast loss may only thin the layer."]}}}}, "precursor_on_a_full_layer": {"O-covered W": {"cell": "1.70 nm², with 152 atoms in the slab and its layer, 2×2 k-points and a cutoff of 540 eV", "whole_molecule": {"held_by": "bonding of its Hf to the face's O, bonding of its Hf to the face's W and bonding of its Cl to the face's W", "shortest_distances_Å": {"its Hf to the face's W": 3.17, "its Hf to the face's O": 2.11}, "height_of_its_Hf_above_the_undisturbed_layer's_highest_heavy_atom_Å": -1.0, "bader_charge_of_the_bound_molecule_e": -0.1, "binding_energy_eV": {"r²SCAN+rVV10": -1.77, "rev-vdW-DF2": -1.4, "optB88-vdW": -1.58, "spread": "0.37 eV (21%)"}, "vibrations": "estimated", "desorption": {"log10_prefactor_per_second_at_250_C": 17.2, "log10_rate_constant_per_second": {"r²SCAN+rVV10": [-2.5, 1.3, 3.8], "rev-vdW-DF2": [1.9, 4.9], "optB88-vdW": [-0.3, 3.1, 5.3]}}}, "fastest_reaction_by_r²SCAN+rVV10_at_250_C": {"equation": "[C₂H₆N]* + HfCl₄ → Cl* + [C₂H₆N]HfCl₃*, where the inhibitor's group is in square brackets", "doubts": ["Some of these results are doubtful; see the notes after them."], "sort": "an attack at the N that anchors the inhibitor, with a ligand going to the face's W", "lengths_at_its_top_Å": {"Hf–Cl, parting": 2.36, "Hf–N, forming": 3.2}, "reaction_energy_eV": {"r²SCAN+rVV10": -1.93, "rev-vdW-DF2": -1.58, "optB88-vdW": -1.8, "spread": "0.35 eV (18%)"}, "vibrations": "estimated", "log10_prefactor_per_second_at_250_C": 13.1, "notes_on_the_results": {"doubts": ["Its saddle wasn't followed down to the reactants and the products.", "Its own way in had a hump, which isn't counted, since in the learned potential another pose gets to the face more easily. No path between the two was searched.", "Other bonds changed too, or an inhibitor was pushed up, and the energies include that."]}}, "other_reactions": [{"equation": "HfCl₄ → HfCl₃* + Cl*", "r²SCAN+rVV10": {"reaction_energy_eV": -1.6}, "notes_on_the_results": {"doubts": ["It rises to its products, with no saddle.", "At 250 °C its product mostly falls back.", "Its own way in had a hump, which isn't counted, since in the learned potential another pose gets to the face more easily. No path between the two was searched."]}}]}, "SiO₂": {"note": "These take the layer as given, though r²SCAN+rVV10 doesn't show it to stay at 350 °C.", "cell": "1.45 nm², with 149 atoms in the slab and its layer, 1×1 k-points and a cutoff of 540 eV", "whole_molecule": {"held_by": "no bond or hydrogen bond, going by distances", "shortest_distances_Å": {"its Hf to an inhibitor's C": 2.93}, "height_of_its_Hf_above_the_undisturbed_layer's_highest_heavy_atom_Å": 0.3, "bader_charge_of_the_bound_molecule_e": -0.02, "binding_energy_eV": {"r²SCAN+rVV10": -0.53, "rev-vdW-DF2": -0.39, "optB88-vdW": -0.66, "HSE06-D3(BJ)": -0.67, "ωB97M-V": -0.62, "spread": "0.28 eV (53%)"}, "vibrations": "estimated", "desorption": {"log10_prefactor_per_second_at_250_C": 16.5, "log10_rate_constant_per_second": {"r²SCAN+rVV10": [11.5, 12.5, 13.1], "rev-vdW-DF2": ["at once", "at once", "at once"], "optB88-vdW": [10.0, 11.3, 12.1], "HSE06-D3(BJ)": [9.8, 11.1, 12.0], "ωB97M-V": [10.4, 12.4]}}}, "fastest_reaction_by_r²SCAN+rVV10_at_250_C": {"equation": "O–H* + HfCl₄ → O–HfCl₃* + HCl", "doubts": ["Some of these results are doubtful; see the notes after them."], "sort": "exchange of its Cl with the face's O–H", "lengths_at_its_top_Å": {"O–H, parting": 1.55, "H–Cl, forming": 1.36, "Hf–O, forming": 2.05}, "vibrations": "calculated and from the clean face and estimated", "notes_on_the_results": {"doubts": ["Its product is a lower form that another search met, perhaps at another place, and no path to that form was searched."]}}, "other_reactions": [{"equation": "O–[C₃H₉Si]* + HfCl₄ → O–HfCl₃* + [C₃H₉Si]Cl, where the inhibitor's group is in square brackets", "doubts": ["Some of these results are doubtful; see the notes after them."], "notes_on_the_results": {"doubts": ["Its saddle wasn't followed down to the reactants and the products.", "Its product is a lower form that another search met, perhaps at another place, and no path to that form was searched."]}}]}}, "precursor_on_a_layer_with_one_molecule_missing": {"O-covered W": {"cell": "1.70 nm², with 130 atoms in the slab and its layer, 2×2 k-points and a cutoff of 540 eV", "not_searched": ["No further reaction was searched, since in the learned potential the precursor reacts freely with the face itself."], "whole_molecule": {"held_by": "bonding of its Hf to the face's O, bonding of its Cl to the face's W and bonding of its Hf to the face's W", "shortest_distances_Å": {"its Cl to the face's W": 2.56, "its Hf to the face's O": 2.1}, "height_of_its_Hf_above_the_undisturbed_layer's_highest_heavy_atom_Å": -1.1, "bader_charge_of_the_bound_molecule_e": -0.12, "binding_energy_eV": {"r²SCAN+rVV10": -2.26, "rev-vdW-DF2": -1.84, "optB88-vdW": -1.93, "spread": "0.42 eV (19%)"}, "vibrations": "estimated", "desorption": {"log10_prefactor_per_second_at_250_C": 17.2, "log10_rate_constant_per_second": {"r²SCAN+rVV10": [-8.4, -3.5, -0.1], "rev-vdW-DF2": [-3.3, 0.6, 3.3], "optB88-vdW": [-4.5, -0.3, 2.5], "spread": [5.1, 4.1, 3.4]}}}, "fastest_reaction_by_r²SCAN+rVV10_at_250_C": {"equation": "HfCl₄ → HfCl₃* + Cl*", "doubts": ["Some of these results are doubtful; see the notes after them."], "sort": "scission of its Hf–Cl bond", "lengths_at_its_top_Å": {"Hf–Cl, parting": 2.65}, "barrier_eV": {"r²SCAN+rVV10": 0.1, "rev-vdW-DF2": 0.05, "optB88-vdW": 0.0, "spread": "0.10 eV (100%)"}, "top_eV": {"r²SCAN+rVV10": -2.16, "rev-vdW-DF2": -1.78, "optB88-vdW": -1.93, "spread": "0.38 eV (18%)"}, "reaction_energy_eV": {"r²SCAN+rVV10": -2.27, "rev-vdW-DF2": -1.84, "optB88-vdW": -1.9, "spread": "0.43 eV (19%)"}, "vibrations": "from the clean face and estimated", "log10_prefactor_per_second_at_250_C": 13.1, "notes_on_the_results": {"doubts": ["By r²SCAN+rVV10 at 250 °C its product mostly falls back, so its rate rests on the assumed further step, and would be higher if that is quicker."]}}, "log10_rate_of_the_fastest_reaction_per_site_per_second": {"r²SCAN+rVV10": [0.1, 0.1, 0.1], "rev-vdW-DF2": [0.0, 0.0, -0.1], "optB88-vdW": [0.3, 0.2, 0.2], "spread": [0.3, 0.2, 0.3]}, "other_reactions": [{"equation": "HfCl₄ → its products* (Hf–Cl parted)", "doubts": ["Some of these results are doubtful; see the notes after them."], "r²SCAN+rVV10": {"reaction_energy_eV": -2.19}, "notes_on_the_results": {"doubts": ["No barrier was found.", "At 250 °C its product mostly falls back.", "That nothing hinders its way from the gas is the learned potential's finding alone."]}}]}, "SiO₂": {"note": "These take the layer as given, though r²SCAN+rVV10 doesn't show it to stay at 350 °C.", "cell": "1.45 nm², with 137 atoms in the slab and its layer, 1×1 k-points and a cutoff of 540 eV", "whole_molecule": {"held_by": "bonding of its Hf to the face's O", "shortest_distances_Å": {"its Hf to the face's O": 2.35}, "height_of_its_Hf_above_the_undisturbed_layer's_highest_heavy_atom_Å": -0.4, "bader_charge_of_the_bound_molecule_e": -0.06, "binding_energy_eV": {"r²SCAN+rVV10": -0.91, "rev-vdW-DF2": -0.67, "optB88-vdW": -0.95, "HSE06-D3(BJ)": -0.96, "ωB97M-V": -1.04, "spread": "0.37 eV (41%)"}, "vibrations": "estimated", "desorption": {"log10_prefactor_per_second_at_250_C": 17.4, "log10_rate_constant_per_second": {"r²SCAN+rVV10": [6.4, 8.5, 9.9], "rev-vdW-DF2": [9.2, 10.8, 11.9], "optB88-vdW": [5.9, 8.1, 9.6], "HSE06-D3(BJ)": [5.8, 8.0], "ωB97M-V": [4.8, 7.2, 8.8]}}}, "fastest_reaction_by_r²SCAN+rVV10_at_250_C": {"equation": "O–H* + HfCl₄ → O–HfCl₃* + HCl", "sort": "exchange of its Cl with the face's O–H", "lengths_at_its_top_Å": {"O–H, parting": 1.37, "H–Cl, forming": 1.45, "Hf–O, forming": 2.12}, "barrier_eV": {"r²SCAN+rVV10": 0.69, "rev-vdW-DF2": 0.6, "optB88-vdW": 0.62, "HSE06-D3(BJ)": 0.71, "ωB97M-V": 0.82, "spread": "0.22 eV (32%)"}, "top_eV": {"r²SCAN+rVV10": -0.22, "rev-vdW-DF2": -0.07, "optB88-vdW": -0.33, "HSE06-D3(BJ)": -0.25, "ωB97M-V": -0.23, "spread": "0.26 eV (118%)"}, "desorption_barrier_of_the_by_product_eV": {"r²SCAN+rVV10": 0.49, "rev-vdW-DF2": 0.39, "optB88-vdW": 0.46, "HSE06-D3(BJ)": 0.42, "ωB97M-V": 0.45, "spread": "0.10 eV (20%)"}, "vibrations": "calculated and from the clean face and estimated", "log10_prefactor_per_second_at_250_C": 13.1}, "log10_rate_of_the_fastest_reaction_per_site_per_second": {"r²SCAN+rVV10": [2.7, 2.1, 1.7], "rev-vdW-DF2": [1.0, 0.7, 0.6], "optB88-vdW": [3.8, 3.1, 2.6], "HSE06-D3(BJ)": [3.1, 2.5, 2.0], "ωB97M-V": [2.8, 2.2, 1.8], "spread": [2.8, 2.4, 2.0]}, "other_reactions": [{"equation": "O–[C₃H₉Si]* + HfCl₄ → O–HfCl₃* + [C₃H₉Si]Cl, where the inhibitor's group is in square brackets", "r²SCAN+rVV10": {"top_eV": 0.65}}]}}, "comparison": {"about": "These are calculated steps on ideal slabs, and no forecast of whether or where a film grows, even where the methods agree. A rule that we built on such steps called 22 of 50 published cases of selective deposition rightly (44%), where always saying “no selectivity” gets 25. What follows comes from the same states as the rates above. The precursor's uptake is how often an empty site gains it for at least a second. Where the bound molecule stays that long, every collision is assumed to count, less any that a calculated saddle before that state turns back. Otherwise it's the collisions times the chance of its likeliest reaction that leaves its central atom there. It has a range where a product can fall back or carry that atom off, or where the whole molecule, if it ignored its neighbours, would fill most sites but leaves within a second, as the further step that uses that state up takes a second or no time. Where r²SCAN+rVV10 has a by-product leave within that second, its calculated exit is the further step, and gives no range. By our own criterion the inhibitor stays where a lone molecule takes the layer's form within 100 s at 100 Pa, and then can't return to the gas within a second. A form that loses an H to a metal, or an acidic one to a bare metallic nitride's N or a metal's adsorbed O (whose hop to the metal is assumed), stays instead unless it's over 0.2 eV uphill in free energy, with that H adsorbed or gone as H₂ at 0.1 Pa, and always where we lack the H's energy. The layer is then taken to be complete, unless heat removes one of its molecules, or takes one over the top of a scission on a metal (other than a β hydrogen's), within a second, which may only thin it, and the precursor then has no rate. Nor has it where a form that wouldn't last crosses such a top, or loses one of two fragments other than H, sooner than it returns to the gas. Otherwise, where no form stays the surface is taken to be clean, though a few molecules may still break there, and where only another form does, whose layer wasn't calculated, the precursor has no rate. A layer is full by our own cut-off on what a further molecule gains, and a missing molecule's site is as it was before the inhibitor came. Further bonds, cross-links and reactions of a molecule's leftover ligands are left out, and only a few sorts of loss were searched. A form that has given off a by-product is assumed not to return, though on a hydroxylated oxide it might, by taking a neighbouring OH's proton.", "the_inhibitor's_fate": {"O-covered W": {"note": "These leave out a possible way of decomposing, which wasn't searched.", "r²SCAN+rVV10": ["stays", "stays", "stays"], "rev-vdW-DF2": ["reacts too slowly to stay", "reacts too slowly to stay", "reacts too slowly to stay"], "optB88-vdW": ["stays", "stays", "stays"]}, "SiO₂": {"r²SCAN+rVV10": ["stays", "stays", "is thinned by heat"], "rev-vdW-DF2": ["stays", "stays", "is thinned by heat"], "optB88-vdW": ["stays", "stays", "is thinned by heat"], "HSE06-D3(BJ)": ["stays", "stays", "is thinned by heat"], "ωB97M-V": ["stays", "stays", "is thinned by heat"]}}, "log10_of_the_precursor's_uptake_on_O-covered W_over_that_on_SiO₂": {"without the inhibitor": {"r²SCAN+rVV10": [0.0, 0.0, 0.0], "rev-vdW-DF2": [0.1, 0.1, "-1.9 to 1.0"], "optB88-vdW": [0.0, -0.4, "-2.9 to 0.1"], "spread": [0.1, 0.5, 2.9]}}, "at_250_C": {"the inhibitor": "By r²SCAN+rVV10, on O-covered W the inhibitor stays, and on SiO₂ it stays. On O-covered W the layer may decompose far sooner than calculated, by a scission that wasn't searched. On O-covered W no rate is given for the layer's loss by H₂O. On SiO₂ the inhibitor's own barrier is rough, as its top is no saddle. On SiO₂ heat removes a better-held molecule of the layer in very roughly 10^1 s (C₃H₉OSi* + H* → C₃H₁₀OSi, +2.2 eV), but that uses up the acidic H, and so only thins it. What that leaves can differ from the calculated gap. On SiO₂ one more molecule would still lower the free energy, by about 0.5 eV. On SiO₂ our full layer is denser than most measured trimethylsilyl layers on silica, so a real one may block far less. By rev-vdW-DF2, on O-covered W it reacts too slowly to stay.", "without the inhibitor": "By r²SCAN+rVV10, on O-covered W the precursor binds by 2.2 eV and stays, and is assumed to be taken up at every collision, which is an upper limit, as any barrier on its way in is left out. On SiO₂ the precursor is taken up by reacting (O–H* + HfCl₄ → O–HfCl₃* + HCl), at about 10^4 s⁻¹. Its calculated uptake is within tenfold on the two by all 3 methods. It's over 1 s⁻¹ on both by all 3 methods."}}, "run_times": {"about": "Measured hours of all the calculations that this pair draws on, most of which other records share. A card is a GPU.", "programs": ["dft", "dft", "PET-MAD-S 1.6.0", "dft-python", "simple-dftd3 1.7"], "r²SCAN+rVV10": {"core_hours": 1064.18}, "rev-vdW-DF2": {"core_hours": 140.26}, "optB88-vdW": {"core_hours": 141.24}, "HSE06-D3(BJ)": {"core_hours": 7.78, "card_hours": 0.2}, "ωB97M-V": {"core_hours": 23.59, "card_hours": 0.39}, "searches, and other runs": {"core_hours": 440.17, "card_hours": 0.2}}}